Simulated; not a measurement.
{"formula": "CaNbO3", "space_group": "R-3c", "property": "magnetic moments under pressure", "method": {"name": "r²SCAN, from cells of slightly less and more volume with the shape and atoms relaxed, at 0 K", "program": "dft", "known_error": "In our tests of r²SCAN on three strongly magnetic metals, the net moment's fall with pressure was within 12% of the measured one in two of them, but three times too small in YFe₂, and in 29 crystals whose d ln m/d ln V was 1 or more, another meta-GGA found no magnetic order in half, and typically differed by a factor of two in the rest."}, "notes": ["The remaining notes are on the crystal's structure and ground state.", "Without a U, r²SCAN can turn an insulating oxide or halide with moments into a metal.", "r²SCAN can give a metal moments that are too large, or that the real one lacks, and can choose the wrong order."], "caution": "Some of these results are doubtful; see the notes after them.", "values": {"log_moment_slope_with_log_volume": null, "hydrostatic_bulk_modulus_GPa": 180}, "structure": {"cell": {"a": 5.617, "c": 13.574}, "sites": [["Ca", "6a", 0, 0, 0.25], ["Nb", "6b", 0, 0, 0], ["O", "18e", 0.4209, 0, 0.25]], "relaxed_in": "r²SCAN", "starting_structure": "a calculated one from the Open Quantum Materials Database"}, "ground_state": {"method": "r²SCAN", "program": "dft", "energy_above_hull_meV_per_atom": 85, "magnetic_order": "ferromagnetic", "kind_of_order_is_decided_in_this_method": false}, "notes_on_the_results": {"notes": ["With 2% less and more volume (steps of 0.02 in ln V), and the shape and atoms relaxed, in the same magnetic order, the pressure changes by +3.74 and −3.47 GPa, which is a bulk modulus of 180 GPa. Each 1% of volume changes a by 0.23% and c by 0.53%.", "The moments are too weak for a slope, at 0.035 μB per atom. From the squeezed cell to the stretched one, the integral of the spin density's size is 0.033, 0.035 and 0.036 μB per atom.", "Its elastic constants didn't settle whether the structure is mechanically stable, and these results are for it with its symmetry kept.", "The remaining notes are on the crystal's structure and ground state.", "Another structure of this formula, one from the Materials Project in space group Pnma, lies 23 meV per atom below the crystal.", "The magnetic order is undecided, since a rougher run with opposed spins, which are slight within the atomic spheres, ended near or below parallel spins and wasn't followed up."]}, "run_times": {"this_property": ["r²SCAN relaxation in a fixed cell, 5 runs (10 atoms, 9×9×9 k-mesh, spin-polarised): from 22 s (1 step) to 30 s (3 steps) on 16 vCPUs (Intel Xeon), summing to 2.1 min."]}}